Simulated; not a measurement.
{"formula": "Sr2NF", "space_group": "Fd-3m", "property": "point defect", "of": {"defect": "interstitial F"}, "method": {"name": "r²SCAN supercell at one k-point, searched from several starting structures in PBEsol, relaxed in VASP, given its energies by single points in our DFT code, corrected for its size, and set against HSE06's band edges", "program": "VASP 6.6.1 for the supercells' structures, with our DFT code for their energies, our DFT code for the band edges and the permittivity, and pydefect 0.10.1 for the correction", "known_error": "This sort of defect wasn't checked systematically, but donors' levels deeper than 0.1 eV were 0.4 eV from measured ones on average, and anion vacancies' 0.6 eV, and localised holes were up to 0.8 eV too deep; formation energies were 0.5 eV off for Schottky and Frenkel pairs, nearly all in halides, and a like calculation of neutral oxygen vacancies was 0.8 eV off. All those tests but the oxygen vacancies' had VASP's energies for the supercells, and not our DFT code's. The cells weren't relaxed again in our DFT code, which would usually change the energies only slightly. A capture's relaxation and emission peak are more sensitive to that."}, "notes": ["Charges from +1 to −1 were calculated, in a supercell of 64 atoms whose images lie 10.6 Å apart. There, at one mean-value k-point, away from Γ, VASP relaxed ten defect structures with PBEsol, and then, with r²SCAN, the best at each charge that the defect held. A relaxation stops, often at its first step in the second functional, once it is predicted to gain under 4 meV more in the first or 8 meV in the second, and that gain is counted. One that runs out of steps may have up to 50 meV left. The size correction (after Kumagai and Oba) uses a static permittivity of 21.", "Only its likeliest places were calculated, so a lower one may have been missed. Only the nearest neighbours are listed, so longer bonds may be left out. HSE06 often makes so wide a gap too narrow, by a few tenths of an eV or, in the widest, by over 2 eV, so levels may lie further from one edge or both than is given, and one just inside the true gap may be missed. The edges' error also passes into the formation energies of charged states, and of those with a shallow or localised carrier.", "The remaining notes are on the crystal's structure and ground state.", "The gap in r²SCAN is typically 20 to 30% too narrow, by our tests."], "caution": "Some of these results are doubtful; see the notes after them.", "values": {"host_band_gap_eV": 2.45, "stable_charges": [0, -1], "further_charges_may_be_stable": true, "transition_levels": [{"charges": "0/-1", "above_valence_band_eV": 0.66, "below_conduction_band_eV": 1.79, "kind": "hole localised at the defect"}], "formation_energy_with_fermi_level_at_valence_band_top_eV": {"0": 0.92, "-1": 1.58}, "formation_energy_with_fermi_level_in_mid_gap_eV": 0.36, "growth_for_these_energies": {"favours_the_defect": "most", "chemical_potentials_from_elements_at_0_K_eV": {"F": -6.06}, "in_equilibrium_with": ["N₂ gas at 1000 K and 1 bar", "solid SrF₂ from the Materials Project"]}, "opposite_growth": {"chemical_potentials_from_elements_at_0_K_eV": {"F": -6.23}, "in_equilibrium_with": ["solid Sr₂N from the Materials Project"], "adds_to_formation_energy_eV": 0.17}, "unpaired_electrons": {"0": 1, "-1": 0}, "capture_of_a_carrier": {"charge_before": 0, "captures": "electron", "zero_phonon_line_eV": 1.79, "relaxation_energy_eV": 0.58, "mean_phonon_energy_meV": 40, "huang_rhys_factor": 14.3, "classical_barrier_to_nonradiative_capture_eV": 0.63, "emission_peak_if_radiative_eV": 1.21, "emission_width_at_300_K_eV": 0.45}}, "structure": {"origin_choice": 2, "cell": {"a": 10.644}, "sites": [["Sr", "32e", 0.2411, 0.2411, 0.2411], ["N", "16c", 0, 0, 0], ["F", "16d", 0.5, 0.5, 0.5]], "relaxed_in": "r²SCAN", "starting_structure": "a calculated one from the Open Quantum Materials Database"}, "ground_state": {"method": "r²SCAN", "program": "our DFT code", "energy_above_hull_meV_per_atom": 0, "magnetic_order": "none"}, "notes_on_the_results": {"notes": ["Aligned by the mean electrostatic potential, HSE06's valence-band top lies 0.51 eV below r²SCAN's, and its conduction-band bottom 0.18 eV above r²SCAN's, whose gap is 1.76 eV with the supercell's settings. Unless it is said below, a deep level stays put while those edges move, so its depth changes by that edge's shift.", "The formation energies and levels are from single points in our DFT code with r²SCAN, at the same k-point, on the structures that VASP relaxed: the perfect cell's and the defect's at charges of +1, 0 and −1, and also as the trapped hole distorts it. The elements' energies are our DFT code's too, as the chemical potentials are. The structures, the spins, the orbitals that decide which states count and the relaxation that follows a capture are VASP's. So are r²SCAN's own gap and band edges above, and the energy by which the perfect crystal traps a carrier, which therefore compares only roughly with the energies here.", "At the level (0/−1) the hole is localised on a single N (one with 6 Sr neighbours). Its energy is taken from the orbital that it empties, in the distorted cell with that orbital filled, since r²SCAN would spread it out, and moves with the valence-band top from r²SCAN to HSE06. It isn't known whether the defect can turn positive, since no starting structure put a second hole into the first one's distortion.", "At a charge of −1, it has 4 Sr at 2.46 Å and 4 F at 2.85 Å. At a charge of 0 the defect has the localised hole. 61% of its orbital is on one N. The N's 6 bonds to Sr, of 2.57 Å, lengthen by between 0.04 and 0.08 Å.", "From its element at 0 K, whatever else that would form, it costs 6.06 eV less.", "At a charge of 0 the defect can capture an electron from the conduction-band bottom, which frees 1.79 eV. The atoms then move, by 1.8 amu^½ Å in mass-weighted distance, and give 0.58 eV to phonons, so the emission peaks at 1.21 eV. Of that relaxation, 0.31 eV is the correction for the cell's size, mostly for the ions' polarisation beyond it. The motion and its forces are only those within the cell. By the forces that set off that motion, the phonons' mean energy is 40 meV, and so the Huang–Rhys factor is 14. That makes the band 0.36 eV wide at half its height in the cold, and 0.45 eV at 300 K. The two states' parabolas cross 0.63 eV up, which is the classical barrier to capture without light. Any error in HSE06's gap passes into these energies. Stiff modes rule the phonons' mean energy, so the Huang–Rhys factor is a lower bound. In our tests in GaN, this method's emission peaks were 0.15 to 0.9 eV too low.", "By this method a hole also traps itself in the perfect crystal, by 0.45 eV, so no more than the rest of its depth binds it to the defect.", "F₂ and N₂ are taken as no richer than at 1000 K and 1 bar, and all else is at 0 K. With the Fermi level less than 0.87 eV below the conduction-band bottom its energy is below zero, so it would form until it had pushed the Fermi level back.", "Another form of this crystal is 2 meV per atom lower, so this one may be unstable to a distortion that this supercell can't hold."]}, "run_times": {"this_property": ["Our DFT code, r²SCAN single point, 6 runs: from 6 s (16 atoms, 3×3×3 k-mesh) to 2.5 min (65 atoms, 1 k-point, spin-polarised) on 4 vCPUs, summing to 6.3 min.", "Our DFT code, HSE06 single point with band energies (16 atoms, 3×3×3 k-mesh, bands at 2 k-points): 37 s on 16 vCPUs (AMD EPYC).", "Our DFT code, r²SCAN single point with band energies, 2 runs (16 atoms, 4×4×4 k-mesh): 8 s (bands at 14 k-points) and 9 s (bands at 4 k-points) on 4 vCPUs.", "Our DFT code, r²SCAN DFPT Γ-point phonons, permittivity and Born charges with their ground state (16 atoms, 4×4×4 k-mesh, further k-points of its own for the field's response): 23 s on 16 vCPUs (AMD EPYC).", "pydefect, finite-size charge corrections, 24 runs: 2 to 5 s each on 4 vCPUs, summing to 69 s.", "Its runs, timed or not, include those on the perfect crystal, and any on an element, but not those behind its hull of competing phases."]}}